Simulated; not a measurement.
{"material": "amorphous SiO₂/largely crystalline HfO₂ with an oxide layer of 75% Mg and 25% Ca", "family": "dipole layers between amorphous silica and largely crystalline hafnia", "design": {"dopant": "Mg", "codopant": "Ca", "share": 25}, "added_cations_1e14_per_cm2": {"Ca": 1.81, "Mg": 5.44}, "method": "Learned potentials made this structure. NEP89 quenched the two films, and PET-MAD relaxed them, and then, with every mass set to 25 u, melted the middle of the stack at 5000 K, held it at 3200 K for 4.5 ps, cooled it to 1400 K in 9 ps and then to 100 K, and relaxed it. r²SCAN at 500 eV (PAW, Γ point, dipole correction) then relaxed it for up to 12 steps, towards 0.12 eV/Å. Atoms tagged 0 stayed where the potentials put them, and those tagged 2 moved as one body. The undoped stacks' and crystalline oxides' values were calculated beforehand in the DFT code, with the same PAW files. A threshold shift is the vacuum step of a blank, which is the same stack with a layer of HfO₂, less this stack's.", "check_against_measurements": "This method missed its check: for six elements, differences between mean shifts were 0.32 V off, where 0.25 was allowed and predicting no change gives 0.44. That supports a large change's direction, and not its size. The other quantities are unchecked. No measured shift was compared for Ca.", "limits": "There is no silicon channel, gate metal or fixed charge, and the layer was put at the interface by hand. The potentials have no explicit long-range electrostatics. PET-MAD's energies favour large dipoles more than r²SCAN's do, so it probably exaggerates differences between layers. The slab's free faces can set its gap. The melt's height is fixed by an assumed volume for each oxide, which the added thickness mostly repeats.", "note": "This is one small glass. Its step scatters from glass to glass by 0.6 to 1.2 V, depending on the layer, so only the mean of many is a prediction. A state's shares are as the DFT code divides it among the atoms, and another division would give other shares.", "zero_of_the_shifts": "The blank only adds HfO₂ to HfO₂, which should shift nothing, yet its vacuum step lies 0.26 ± 0.05 V from that of the stack with no layer, for an unknown cause. So the zero of these shifts is unsure by about that much, and those from the blank were mostly more negative than the measured ones.", "threshold_shift_of_all_cells_V": {"mean": -0.391, "standard_error": 0.074, "cells": 128, "mean_from_the_stack_with_no_layer": -0.126}, "r2SCAN": {"vacuum_step_hafnia_less_silica_eV": -1.139, "slab_gap_eV": 4.142, "highest_filled_state_shares": {"O": 0.94, "Si": 0.0, "Hf": 0.04, "Mg": 0.01, "Ca": 0.01}, "lowest_empty_state_shares": {"O": 0.39, "Si": 0.0, "Hf": 0.61, "Mg": 0.0, "Ca": 0.0}, "threshold_shift_V": -0.432, "largest_force_left_eV_per_angstrom": 0.088, "dopants": {"Ca": {"effective_coordination_number": 3.28, "oxygen_bond_angstrom": 2.306, "share_of_its_oxygens_on_Si": 0.86, "share_of_its_oxygens_on_Hf": 0.29}, "Mg": {"effective_coordination_number": 3.66, "oxygen_bond_angstrom": 2.009, "share_of_its_oxygens_on_Si": 0.79, "share_of_its_oxygens_on_Hf": 0.26}}, "Si_O_Si_bridges": 38, "oxygens_on_one_Si": 20, "O_O_bonds": 0}, "structure_from_the_learned_potentials": {"cell_angstrom": [10.5, 10.5, 28.0], "elements": "O Si Si O O Si Si O O Si O O O O O O Si Si O O O O O Si O O O O O Si O O Si Si Si O O O O O Si O Si O O Si O Si O O O O O O Si Si Si O Si O Si O O O O O Si Si Si O O O O O O O Hf O O Hf Hf O Hf O Hf O O Hf O O O Hf O O Hf O Hf O O Hf O O O O Hf O O O Hf Hf O O O Hf O Hf O Hf O O O Hf O Hf O Hf O O O Hf O O Hf O O Hf O Hf O O O Hf O O O O Mg O O O O O O Mg Mg Ca Mg Mg Ca Mg", "tags": "0111011010010010000011001111000001011000110100110100011000110100110110001221211212112121121222211112112222122112222121112112211212111221221121221111111111111111", "positions_angstrom": [[3.617, 1.126, 7.255], [6.925, 10.042, 13.945], [5.173, 8.051, 15.558], [8.292, 0.523, 10.321], [2.63, 7.328, 5.428], [6.034, 5.064, 15.5], [1.306, 2.102, 10.446], [6.095, 4.151, 5.666], [1.494, 0.453, 16.91], [1.507, 3.139, 6.051], [9.418, 0.23, 5.882], [1.88, 8.182, 9.872], [2.141, 4.634, 5.812], [0.182, 6.115, 5.874], [6.236, 3.224, 10.078], [10.441, 2.784, 5.719], [6.279, 2.517, 5.856], [1.749, 6.162, 6.204], [7.219, 9.412, 6.734], [8.988, 1.961, 7.805], [0.54, 1.09, 14.283], [7.919, 9.867, 15.197], [2.459, 2.173, 5.154], [8.832, 9.543, 6.835], [1.516, 3.508, 13.307], [5.132, 8.339, 11.072], [8.337, 5.06, 10.412], [0.366, 8.922, 11.907], [9.32, 8.074, 6.439], [2.61, 7.685, 8.524], [4.846, 8.746, 6.195], [6.202, 2.205, 7.455], [6.778, 5.261, 6.656], [6.791, 4.611, 10.771], [9.443, 6.507, 6.81], [0.146, 1.278, 9.675], [3.145, 1.356, 13.787], [1.699, 2.822, 7.646], [9.465, 6.393, 8.442], [7.808, 2.2, 5.404], [1.083, 7.688, 11.234], [5.85, 5.918, 10.402], [3.26, 8.761, 5.972], [8.219, 7.648, 10.594], [5.09, 1.649, 5.139], [9.194, 1.832, 6.18], [2.729, 1.663, 9.732], [0.606, 1.375, 15.865], [9.324, 9.931, 8.334], [2.158, 6.881, 12.158], [3.969, 6.852, 8.838], [2.619, 8.9, 7.45], [6.53, 4.688, 8.156], [0.018, 6.43, 10.866], [1.72, 1.883, 13.341], [3.077, 2.262, 8.282], [6.088, 8.315, 7.101], [6.265, 6.781, 6.611], [9.095, 6.453, 9.997], [7.743, 9.732, 12.577], [3.602, 1.123, 5.624], [1.213, 1.298, 11.89], [8.343, 5.433, 6.311], [1.749, 6.509, 7.812], [4.999, 6.41, 15.486], [5.404, 3.801, 14.703], [5.746, 3.326, 8.533], [9.23, 0.888, 9.046], [5.216, 7.306, 9.828], [5.972, 8.356, 8.734], [3.092, 10.142, 5.122], [4.138, 3.494, 8.382], [6.474, 4.363, 16.956], [0.258, 7.947, 20.855], [0.307, 9.698, 22.81], [1.42, 9.688, 19.202], [1.673, 9.697, 21.335], [3.712, 7.48, 17.985], [6.957, 0.971, 17.247], [6.922, 2.69, 21.353], [10.396, 7.96, 18.735], [5.51, 0.945, 20.865], [8.082, 2.724, 16.96], [1.623, 2.182, 19.174], [9.513, 4.441, 22.445], [9.074, 7.89, 16.857], [8.366, 9.694, 22.875], [10.116, 4.529, 18.868], [9.857, 5.608, 13.99], [8.033, 4.44, 21.067], [4.225, 9.888, 18.675], [6.922, 6.191, 21.353], [3.108, 9.695, 22.869], [8.367, 6.194, 22.875], [1.672, 2.696, 21.332], [6.736, 9.626, 19.115], [5.41, 8.06, 18.815], [4.228, 2.7, 19.129], [6.123, 0.96, 13.911], [6.925, 9.692, 21.349], [1.278, 8.011, 17.234], [1.386, 2.794, 15.994], [5.552, 2.69, 22.826], [5.506, 4.44, 20.867], [1.672, 6.197, 21.335], [2.788, 7.947, 21.051], [8.127, 2.805, 15.085], [8.036, 7.942, 21.062], [9.512, 7.943, 22.445], [5.457, 4.356, 18.742], [6.23, 6.224, 19.167], [5.507, 7.936, 20.866], [8.366, 2.69, 22.878], [9.514, 0.944, 22.444], [5.552, 6.188, 22.826], [2.72, 9.361, 17.441], [0.256, 4.445, 20.854], [5.413, 1.077, 18.611], [4.202, 1.536, 16.873], [6.884, 4.36, 12.346], [0.309, 2.696, 22.811], [2.782, 2.847, 17.687], [6.733, 2.795, 19.117], [4.255, 4.444, 22.447], [5.551, 9.692, 22.816], [2.24, 6.099, 17.475], [1.396, 6.437, 19.26], [2.79, 0.944, 21.049], [9.413, 2.618, 18.816], [4.255, 7.943, 22.447], [7.406, 5.848, 15.018], [9.29, 6.311, 18.99], [0.11, 0.904, 18.735], [2.786, 4.449, 21.051], [0.308, 6.194, 22.812], [7.9, 9.598, 17.157], [0.261, 0.95, 20.853], [4.256, 0.943, 22.446], [9.253, 4.481, 16.949], [1.365, 4.338, 18.023], [8.039, 0.943, 21.058], [9.337, 6.136, 15.853], [3.109, 2.695, 22.862], [3.109, 6.197, 22.866], [0.927, 5.866, 15.976], [3.726, 8.795, 15.652], [9.62, 10.352, 11.844], [1.151, 3.658, 10.548], [9.71, 1.249, 16.705], [6.158, 8.397, 16.838], [5.796, 8.719, 14.154], [3.798, 4.667, 17.513], [9.359, 9.774, 18.62], [6.862, 2.897, 13.66], [0.727, 4.31, 14.84], [8.109, 6.267, 12.837], [4.61, 1.829, 14.933], [7.155, 9.304, 10.696], [3.682, 8.585, 12.786], [1.249, 4.964, 11.912]]}, "structure_after_r2SCAN": {"cell_angstrom": [10.5, 10.5, 28.0], "elements": "O Si Si O O Si Si O O Si O O O O O O Si Si O O O O O Si O O O O O Si O O Si Si Si O O O O O Si O Si O O Si O Si O O O O O O Si Si Si O Si O Si O O O O O Si Si Si O O O O O O O Hf O O Hf Hf O Hf O Hf O O Hf O O O Hf O O Hf O Hf O O Hf O O O O Hf O O O Hf Hf O O O Hf O Hf O Hf O O O Hf O Hf O Hf O O O Hf O O Hf O O Hf O Hf O O O Hf O O O O Mg O O O O O O Mg Mg Ca Mg Mg Ca Mg", "tags": "0111011010010010000011001111000001011000110100110100011000110100110110001221211212112121121222211112112222122112222121112112211212111221221121221111111111111111", "positions_angstrom": [[3.617, 1.126, 7.255], [6.81, 10.336, 13.948], [5.03, 8.434, 15.586], [8.334, 0.572, 10.323], [2.63, 7.328, 5.428], [5.868, 5.441, 15.495], [1.307, 2.153, 10.413], [6.095, 4.151, 5.666], [1.334, 0.889, 16.926], [1.507, 3.139, 6.051], [9.418, 0.23, 5.882], [1.868, 8.217, 9.852], [2.141, 4.634, 5.812], [0.182, 6.115, 5.874], [6.238, 3.248, 10.082], [10.441, 2.784, 5.719], [6.279, 2.517, 5.856], [1.749, 6.162, 6.204], [7.219, 9.412, 6.734], [8.988, 1.961, 7.805], [0.361, 1.418, 14.309], [7.787, 10.227, 15.217], [2.459, 2.173, 5.154], [8.832, 9.543, 6.835], [1.235, 3.801, 13.252], [5.118, 8.348, 11.075], [8.33, 5.094, 10.395], [0.326, 9.037, 11.858], [9.32, 8.074, 6.439], [2.61, 7.685, 8.524], [4.846, 8.746, 6.195], [6.202, 2.205, 7.455], [6.778, 5.261, 6.656], [6.79, 4.645, 10.765], [9.443, 6.507, 6.81], [0.198, 1.29, 9.615], [2.976, 1.788, 13.814], [1.699, 2.822, 7.646], [9.465, 6.393, 8.442], [7.808, 2.2, 5.404], [1.035, 7.787, 11.212], [5.843, 5.94, 10.384], [3.26, 8.761, 5.972], [8.185, 7.691, 10.594], [5.09, 1.649, 5.139], [9.194, 1.832, 6.18], [2.743, 1.665, 9.746], [0.418, 1.781, 15.882], [9.324, 9.931, 8.334], [2.114, 6.976, 12.133], [3.969, 6.852, 8.838], [2.619, 8.9, 7.45], [6.53, 4.688, 8.156], [0.003, 6.508, 10.838], [1.524, 2.19, 13.347], [3.077, 2.262, 8.282], [6.088, 8.315, 7.101], [6.265, 6.781, 6.611], [9.069, 6.495, 9.992], [7.661, 9.952, 12.61], [3.602, 1.123, 5.624], [1.066, 1.487, 11.916], [8.343, 5.433, 6.311], [1.749, 6.509, 7.812], [4.824, 6.792, 15.479], [5.274, 4.161, 14.694], [5.746, 3.326, 8.533], [9.266, 0.894, 9.037], [5.215, 7.327, 9.823], [5.972, 8.356, 8.734], [3.092, 10.142, 5.122], [4.138, 3.494, 8.382], [6.291, 4.758, 16.957], [0.106, 8.398, 20.864], [0.154, 10.15, 22.818], [1.287, 10.132, 19.212], [1.52, 10.148, 21.343], [3.556, 7.918, 18.015], [6.787, 1.408, 17.248], [6.769, 3.141, 21.362], [10.246, 8.402, 18.747], [5.358, 1.396, 20.873], [7.934, 3.158, 17.022], [1.469, 2.641, 19.176], [9.361, 4.892, 22.454], [8.926, 8.322, 16.907], [8.213, 10.146, 22.884], [9.978, 4.979, 18.88], [9.654, 6.01, 14.02], [7.88, 4.891, 21.075], [4.084, 10.32, 18.701], [6.769, 6.642, 21.362], [2.956, 10.146, 22.878], [8.215, 6.645, 22.884], [1.52, 3.147, 21.341], [6.589, 10.064, 19.119], [5.258, 8.5, 18.827], [4.067, 3.144, 19.116], [6.017, 1.263, 13.911], [6.772, 10.143, 21.357], [1.13, 8.454, 17.238], [1.164, 3.218, 15.984], [5.399, 3.141, 22.834], [5.354, 4.891, 20.875], [1.519, 6.648, 21.343], [2.635, 8.398, 21.059], [8.052, 3.232, 15.145], [7.884, 8.393, 21.07], [9.359, 8.394, 22.453], [5.293, 4.804, 18.749], [6.07, 6.661, 19.178], [5.355, 8.387, 20.875], [8.214, 3.141, 22.887], [9.361, 1.395, 22.452], [5.4, 6.64, 22.834], [2.573, 9.803, 17.464], [0.104, 4.897, 20.862], [5.251, 1.515, 18.61], [4.022, 1.932, 16.882], [6.86, 4.475, 12.344], [0.156, 3.147, 22.819], [2.619, 3.293, 17.685], [6.577, 3.245, 19.121], [4.102, 4.895, 22.456], [5.398, 10.144, 22.825], [2.079, 6.546, 17.461], [1.247, 6.866, 19.259], [2.638, 1.396, 21.057], [9.268, 3.06, 18.822], [4.102, 8.394, 22.456], [7.225, 6.233, 15.013], [9.155, 6.758, 19.047], [-0.038, 1.342, 18.749], [2.633, 4.9, 21.06], [0.155, 6.645, 22.82], [7.762, 10.034, 17.186], [0.108, 1.401, 20.862], [4.104, 1.394, 22.454], [9.042, 4.962, 17.013], [1.209, 4.786, 17.999], [7.886, 1.394, 21.067], [9.164, 6.572, 15.87], [2.957, 3.147, 22.87], [2.957, 6.648, 22.875], [0.747, 6.292, 15.972], [3.598, 9.193, 15.679], [9.603, 10.517, 11.899], [1.217, 3.72, 10.426], [9.532, 1.64, 16.74], [6.021, 8.794, 16.851], [5.671, 9.041, 14.163], [3.639, 5.111, 17.513], [9.214, 10.217, 18.663], [6.778, 3.162, 13.751], [0.532, 4.734, 14.783], [7.926, 6.477, 12.831], [4.465, 2.165, 14.935], [7.168, 9.385, 10.734], [3.649, 8.57, 12.755], [1.259, 5.073, 11.738]]}, "run_times": ["melt and quench of 2 cells with the learned potential PET-MAD, 64 runs (160 atoms): 2,763 to 6,867 s each on 4 vCPUs (AMD EPYC).", "r²SCAN relaxation, 128 runs (160 atoms): 96 to 1,149 s each on 16 vCPUs (AMD EPYC, Intel Xeon).", "HSE06 single point, 4 runs (160 atoms): 396 to 776 s each on 16 vCPUs (AMD EPYC, Intel Xeon)."]}